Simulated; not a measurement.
{"formula": "Eu3CmV4O16", "space_group": "C222", "property": "magnetic ground state among collinear orders", "method": {"name": "r²SCAN", "program": "dft", "known_error": "On compounds of Ce, Yb and the actinides in our tests, it told rightly whether a magnet has a net moment or is an antiferromagnet in 29 of 41, and gave moments to 30 of 43 that have no magnetic order."}, "notes": ["The moments are spins alone, and a site's is that within a sphere whose radius is about 0.4 of its atom's shortest bond.", "A label such as Eu1 counts that element's sites, in the structure's order.", "The values with spin–orbit coupling rest on a further run, with no atom moved and the spins started along c. All the others leave it out.", "Nearly all the compounds of Cm from which the hull is built are copies of like elements' compounds, so a missing competing phase is likelier than usual.", "r²SCAN puts Eu's filled 4f levels too high, which narrows the gap of a compound of divalent Eu or closes it, and its volume can be 5% too small. It also binds trivalent Eu too weakly, by about 0.6 eV for each Eu atom beyond its usual error, in our test against measurement.", "Beside the open 4f shell of trivalent Ce, Eu or Yb, the gap in r²SCAN usually opens at the 4f levels, and was 4 to 8 times too narrow in our tests on five oxides.", "With spin–orbit coupling a gap in r²SCAN is usually too narrow, so it needn't be nearer the real one than the gap without."], "caution": "Some of these results are doubtful; see the notes after them.", "structure": {"cell": {"a": 6.374, "b": 10.275, "c": 10.261}, "sites": [["Eu", "2a", 0, 0, 0], ["Eu", "4k", 0.25, 0.25, 0.249], ["Cm", "2c", 0.5, 0, 0.5], ["V", "2b", 0, 0.5, 0], ["V", "2d", 0, 0, 0.5], ["V", "4k", 0.25, 0.25, 0.7514], ["O", "8l", 0.0796, 0.3402, 0.66], ["O", "8l", 0.0785, 0.1599, 0.842], ["O", "8l", 0.171, 0.4092, 0.0905], ["O", "8l", 0.1699, 0.091, 0.4088]], "relaxed_in": "r²SCAN", "starting_structure": "a guess, made by putting other elements into another crystal's structure, with its cell estimated from like compounds, by learned potentials and a fit to DFT's volumes"}, "values": {"magnetic_order": "ferromagnetic", "kind_of_order_is_decided_in_this_method": true, "net_moment_μB_per_formula_unit": 25.0, "magnetisation_T": 0.87, "site_moments_μB": {"Eu1": 5.94, "Eu2": 5.95, "Cm": 6.41}, "with_spin_orbit": {"sizes_of_spin_moments_μB": {"Eu": 5.93, "Cm": 6.16}, "net_spin_moment_μB_per_formula_unit": 24.75}, "without_it_on_the_same_k_points": {"sizes_of_spin_moments_μB": {"Eu": 5.95, "Cm": 6.41}, "net_spin_moment_μB_per_formula_unit": 25.0}, "list_of_orders": [{"order": "parallel spins", "energy_meV_per_magnetic_atom": 0}, {"order": "spins opposed in none of the Cm–Cm pairs at 6.05 Å, all of the Eu1–Eu2 pairs at 3.96 Å and none of the Eu2–Eu2 pairs at 6.02 Å", "energy_meV_per_magnetic_atom": 0.5}, {"order": "spins opposed in half of the Cm–Cm pairs at 6.05 Å, 1/4 of the Eu1–Eu2 pairs at 3.96 Å and half of the Eu2–Eu2 pairs at 6.02 Å", "energy_meV_per_magnetic_atom": 0.9}, {"order": "spins opposed in all of the Cm–Cm pairs at 6.05 Å, half of the Eu1–Eu2 pairs at 3.96 Å and none of the Eu2–Eu2 pairs at 6.02 Å", "energy_meV_per_magnetic_atom": 1.1}, {"order": "Cm opposed to Eu", "energy_meV_per_magnetic_atom": 3.0}]}, "ground_state": {"method": "r²SCAN", "program": "dft", "energy_above_hull_meV_per_atom": 0}, "notes_on_the_results": {"notes": ["By their coarse meshes of k-points, the list's energies can be several meV off.", "Its Eu has a moment of about 6 μB, which marks it as trivalent, or nearly so. The real trivalent ion has no moment in its ground state, since its orbital moment, which is left out here, cancels its spin. r²SCAN also puts its one empty majority-spin 4f level at or just above the Fermi level, which closes any real gap or makes it far too narrow.", "This is the lowest state found from 14 collinear starts. The list's distances and energies, per Eu or Cm atom, are from rougher runs with fewer k-points, on the structure relaxed from parallel spins. With the full k-points, and relaxed only where that promised a gain, the best other state lies 1.5 meV per Eu or Cm atom higher. The list leaves out further states, from +1.1 up."]}}